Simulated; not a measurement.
{"material": "amorphous Si₇₉Mg₂₁ oxide", "family": "silicate glasses and oxynitrides", "design": {"base": "Si", "second": "Mg", "second_percent": 21, "third": null, "third_percent": 0, "fourth": null, "fourth_percent": 0, "nitrogen": 0}, "nominal_atomic_percent": {"Mg": 7.53, "O": 64.16, "Si": 28.32}, "method": "One cell of this glass, which learned potentials quenched from the melt and DFT then relaxed. One cell's values scatter about the glass's. Springs kept the hot anions from pairing. So fast a quench leaves more disorder than a real glass has, and the composition may really crystallise or unmix. VASP then calculated the cells in r²SCAN+rVV10 at one k-point, without spin. A cell counts as relaxed if no force is over 0.15 eV/Å. A learned potential proposes how the ions follow a strain or a field, and directions in which it slides are pinned. That can leave one cell's modulus a fifth too high. The moduli are Voigt's averages, an upper bound. Neighbours are counted within 1.32 times the cation's usual distance to its three nearest anions, and their means are over the cations. The mean bond length averages each kind of bond's median. The formation energy is from the elements' crystals and molecules, whose runs had their own cutoff and k-meshes, with no correction. The electrons' responses are plain r²SCAN's. The spectrum is of independent electrons on a finer mesh, with the empty bands raised by HSE06's shift. Tauc's line is fitted where α is 30,000 to 200,000 per cm, and no gap is given where it ends well below the cells' lowest transitions. The index is at 633 nm, from ε∞ in a finite field, with that spectrum's dispersion.", "check_against_measurements": {"summary": "Against measurements on dense films and bulk glasses of oxides and oxynitrides, this method's mean error, and its root-mean-square error in a change, were: density 1% low and 5% (45 cases); Young's modulus 18% low and 21% (29 cases); index 1% high and 3% (34 cases); dielectric constant κ 3% low and 37% (76 cases); Tauc gap 13% low and 23% (31 cases, and 1 with no value). Over amorphous materials of all sorts, they were 1% high and 2% for 50 bond lengths, and 1% high and 13% for 53 coordination numbers. No formation energy or thermal conductivity was compared.", "properties": {"density": {"bar": "met", "least_change_taken_as_resolved": "12%"}, "Young's modulus": {"bar": "missed, with an error in a change of 21% (23% among films), against a bar of 11% and 64% for predicting no change", "least_change_taken_as_resolved": "26%"}, "refractive index": {"bar": "missed, with an error in a change of 4.1% among films, against a bar of 3.5% and 19% for predicting no change", "least_change_taken_as_resolved": "7%"}, "dielectric constant κ": {"bar": "missed, with an error in a change of 37% (45% among films), against a bar of 15% and 90% for predicting no change", "least_change_taken_as_resolved": "57%"}, "Tauc gap": {"bar": "missed, with an error in a change of 23%, against a bar of 9% and 39% for predicting no change", "least_change_taken_as_resolved": "26%"}, "mean bond length": {"bar": "missed, with an error in a change of 2.7% among films, against a bar of 2% and 22% for predicting no change", "least_change_taken_as_resolved": "4%"}, "mean coordination number": {"bar": "missed, with an error in a change of 13% (15% among films), against a bar of 10% and 69% for predicting no change", "least_change_taken_as_resolved": "17%"}}}, "atoms_in_the_cell": {"Mg": 8, "O": 64, "Si": 28}, "density_g_per_cm3": 2.263, "youngs_modulus_gpa": 72.979, "mean_coordination": 4.111, "mean_bond_length_angstrom": 1.712, "formation_energy_ev_per_atom": -2.972, "bulk_modulus_gpa": 53.136, "shear_modulus_gpa": 28.707, "failures": [], "structure_from_the_learned_potential": {"cubic_cell_side_angstrom": 11.391, "positions_angstrom": {"Mg": [[6.16, 8.95, 10.449], [1.062, 10.421, 8.32], [5.761, 7.569, 6.927], [9.341, 7.925, 4.601], [0.44, 9.301, 5.656], [4.401, 10.406, 0.811], [0.174, 10.571, 2.714], [0.858, 10.966, 11.309]], "O": [[3.337, 9.977, 2.257], [4.855, 2.879, 1.564], [4.012, 1.027, 11.132], [11.39, 2.133, 5.235], [5.949, 4.416, 6.375], [3.742, 11.145, 4.57], [5.931, 6.81, 5.197], [8.911, 1.459, 9.029], [10.753, 7.936, 10.748], [8.607, 7.342, 9.384], [7.943, 1.916, 6.559], [10.187, 3.07, 7.41], [8.798, 0.074, 11.252], [3.198, 1.716, 8.639], [1.346, 10.083, 4.098], [8.612, 8.383, 6.935], [1.074, 0.545, 1.572], [2.577, 1.828, 3.416], [9.91, 6.114, 7.4], [5.615, 4.961, 9.02], [11.364, 4.742, 5.761], [7.81, 3.773, 8.303], [5.229, 4.536, 3.787], [10.16, 0.645, 3.318], [1.434, 3.108, 7.223], [0.266, 9.471, 1.137], [4.296, 8.75, 11.082], [2.3, 10.861, 9.938], [9.861, 9.745, 4.207], [8.839, 10.199, 8.975], [2.317, 2.742, 0.949], [2.598, 7.697, 9.267], [10.946, 9.469, 7.457], [3.341, 8.568, 4.614], [6.311, 10.47, 0.377], [11.052, 11.332, 9.821], [9.287, 2.951, 4.078], [2.008, 9.176, 6.877], [4.697, 9.427, 6.64], [6.486, 11.184, 6.951], [8.286, 10.504, 2.213], [9.323, 4.804, 2.332], [4.757, 11.025, 8.951], [4.066, 6.191, 10.832], [1.431, 0.461, 7.139], [4.043, 3.58, 10.555], [1.118, 6.439, 7.407], [5.127, 1.924, 3.981], [7.243, 6.262, 7.558], [1.894, 7.547, 0.346], [3.668, 7.151, 6.934], [0.238, 2.734, 2.685], [8.162, 8.893, 11.361], [9.074, 10.987, 6.547], [11.045, 7.411, 5.399], [3.401, 1.925, 5.991], [3.071, 5.198, 8.629], [6.199, 8.898, 8.508], [8.857, 6.45, 0.428], [11.093, 6.834, 1.708], [7.714, 4.988, 4.5], [8.777, 7.3, 2.962], [7.731, 0.154, 4.519], [7.149, 3.194, 2.66]], "Si": [[5.536, 10.199, 7.803], [2.939, 9.945, 3.78], [3.512, 0.473, 9.61], [9.471, 0.117, 9.768], [3.325, 8.641, 6.216], [10.635, 2.155, 3.814], [11.242, 6.209, 6.436], [3.21, 7.597, 10.787], [9.51, 6.37, 1.935], [8.35, 4.037, 3.362], [7.888, 10.396, 0.664], [0.056, 3.253, 6.416], [5.562, 3.139, 3.003], [3.817, 2.574, 0.38], [9.402, 9.757, 7.521], [6.149, 5.276, 4.939], [4.186, 4.961, 9.779], [6.629, 4.731, 7.794], [9.162, 7.68, 10.843], [3.689, 1.356, 4.513], [8.947, 10.931, 3.625], [8.746, 2.532, 7.835], [8.666, 6.996, 7.837], [2.557, 6.621, 8.052], [1.565, 1.949, 2.155], [2.333, 1.737, 7.221], [7.736, 0.385, 6.128], [0.354, 7.933, 0.694]]}}, "structure_relaxed_by_dft": {"cubic_cell_side_angstrom": 11.374, "positions_angstrom": {"Mg": [[6.159, 8.924, 10.444], [1.053, 10.391, 8.31], [5.756, 7.569, 6.917], [9.309, 7.912, 4.587], [0.422, 9.281, 5.639], [4.402, 10.392, 0.803], [0.173, 10.549, 2.712], [0.848, 10.95, 11.292]], "O": [[3.324, 9.975, 2.245], [4.857, 2.861, 1.571], [4.007, 1.02, 11.124], [0.019, 2.113, 5.237], [5.92, 4.421, 6.364], [3.738, 11.12, 4.576], [5.934, 6.821, 5.185], [8.896, 1.462, 9.009], [10.756, 7.911, 10.719], [8.604, 7.342, 9.355], [7.918, 1.928, 6.543], [10.169, 3.076, 7.393], [8.781, 0.087, 11.233], [3.198, 1.719, 8.637], [1.343, 10.058, 4.093], [8.582, 8.382, 6.901], [1.064, 0.546, 1.572], [2.579, 1.817, 3.411], [9.884, 6.109, 7.361], [5.596, 4.977, 9.005], [11.357, 4.729, 5.734], [7.79, 3.777, 8.295], [5.227, 4.532, 3.777], [10.15, 0.647, 3.323], [1.432, 3.1, 7.229], [0.248, 9.459, 1.135], [4.29, 8.749, 11.052], [2.295, 10.835, 9.93], [9.852, 9.729, 4.213], [8.805, 10.188, 8.954], [2.317, 2.747, 0.952], [2.579, 7.688, 9.254], [10.92, 9.442, 7.445], [3.35, 8.547, 4.599], [6.309, 10.445, 0.378], [11.033, 11.298, 9.799], [9.289, 2.956, 4.101], [1.993, 9.154, 6.857], [4.681, 9.411, 6.643], [6.484, 11.153, 6.94], [8.298, 10.481, 2.208], [9.309, 4.798, 2.339], [4.759, 11.013, 8.95], [4.055, 6.187, 10.82], [1.449, 0.443, 7.135], [4.052, 3.571, 10.544], [1.107, 6.433, 7.387], [5.13, 1.912, 3.987], [7.226, 6.259, 7.542], [1.899, 7.545, 0.36], [3.661, 7.133, 6.926], [0.241, 2.743, 2.688], [8.177, 8.884, 11.341], [9.07, 10.992, 6.537], [11.023, 7.398, 5.365], [3.402, 1.931, 5.986], [3.045, 5.183, 8.629], [6.192, 8.873, 8.501], [8.848, 6.428, 0.411], [11.073, 6.822, 1.71], [7.708, 4.982, 4.513], [8.744, 7.301, 2.94], [7.713, 0.154, 4.509], [7.152, 3.174, 2.672]], "Si": [[5.528, 10.181, 7.8], [2.936, 9.927, 3.774], [3.505, 0.469, 9.601], [9.451, 0.12, 9.747], [3.316, 8.622, 6.203], [10.629, 2.153, 3.82], [11.223, 6.198, 6.406], [3.204, 7.594, 10.772], [9.488, 6.361, 1.925], [8.346, 4.029, 3.374], [7.886, 10.381, 0.663], [0.062, 3.246, 6.408], [5.564, 3.129, 3.008], [3.819, 2.568, 0.386], [9.379, 9.748, 7.501], [6.137, 5.28, 4.932], [4.172, 4.955, 9.768], [6.608, 4.731, 7.783], [9.163, 7.663, 10.816], [3.689, 1.35, 4.512], [8.937, 10.916, 3.626], [8.727, 2.539, 7.819], [8.647, 6.995, 7.809], [2.544, 6.607, 8.039], [1.564, 1.949, 2.154], [2.336, 1.733, 7.217], [7.721, 0.395, 6.117], [0.354, 7.918, 0.697]]}}, "run_times": ["melt and quench on the learned potential PET-MAD-S 1.6 (with VASP's single points, to correct its pressure), 6 runs (98 to 100 atoms): 4,690 to 6,564 s each on 4 vCPUs (AMD EPYC).", "r²SCAN+rVV10 relaxation in VASP, 6 runs (98 to 100 atoms): 191 to 337 s each on 16 vCPUs (AMD EPYC, Intel Xeon).", "r²SCAN response to a field in VASP, 4 runs (98 to 100 atoms): 860 to 1,513 s each on 16 vCPUs (AMD EPYC, Intel Xeon).", "r²SCAN+rVV10 force constants in VASP, 4 runs (98 to 100 atoms): 515 to 823 s each on 16 vCPUs (AMD EPYC).", "r²SCAN+rVV10 elastic constants in VASP, 6 runs (98 to 100 atoms): 565 to 1,025 s each on 16 vCPUs (AMD EPYC, Intel Xeon).", "HSE06 levels in VASP, 4 runs (98 to 100 atoms): 151 to 178 s each on 16 vCPUs (AMD EPYC).", "r²SCAN optical spectrum in VASP, 4 runs (98 to 100 atoms): 352 to 1,173 s each on 16 vCPUs (AMD EPYC, Intel Xeon).", "r²SCAN response to a field in VASP (again, by damped steps, as the Born charges had missed their sum rule), 2 runs (98 to 100 atoms): 1,898 to 2,546 s each on 16 vCPUs (AMD EPYC)."]}